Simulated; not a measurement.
{"formula": "InAlCl6", "space_group": "C2", "property": "effective masses", "method": {"name": "r²SCAN+rVV10 without spin–orbit coupling or phonons, as the bare bands' conductivity masses, averaged over each edge's carriers at 300 K", "program": "The DFT code and BoltzTraP2 26.3.1", "known_error": "We have no test on bands as narrow as its holes', whose masses depend strongly on the functional, and whose real carriers often hop as small polarons, while in our tests the electrons' masses of 12 semiconductors were 8% off HSE06's."}, "notes": ["The layers lie in the ab plane.", "A carrier's mass is the harmonic mean over directions.", "The distance to the next band is the least at one k-point, among the states within 0.1 eV of the edge.", "Coordinates of k are in the reciprocal axes of the conventional cell.", "The remaining notes are on the crystal's structure and ground state.", "The gap of a halide in r²SCAN+rVV10 is typically 25 to 35% too narrow, by our tests."], "structure": {"cell": {"a": 6.192, "b": 10.72, "c": 6.184, "beta": 109.12}, "sites": [["In", "2a", 0, 0, 0], ["Al", "2a", 0, 0.6672, 0], ["Cl", "4c", 0.2214, 0.8223, 0.237], ["Cl", "4c", 0.2302, 0.6632, 0.7682], ["Cl", "4c", 0.236, 0.5166, 0.2353]], "relaxed_in": "r²SCAN+rVV10", "starting_structure": "a calculated one from the Open Quantum Materials Database"}, "values": {"electron_mass_mₑ": 1.2, "electron_masses_by_direction_mₑ": {"at 11° from the normal to the bc plane": 0.89, "along b": 1.1, "at 11° from c": 1.7}, "electron_mass_within_layers_mₑ": 1.1, "electron_density_of_states_mass_mₑ": 1.0, "effective_density_of_conduction_states_at_300_K_per_cm3": 2.7e+19, "conduction_bottom_at": "Γ", "distance_to_the_next_conduction_band_eV": 1.75, "hole_mass_mₑ": 3.2, "hole_masses_by_direction_mₑ": {"at 4° from [101]": 1.8, "along b": 4.1, "at 4° from [10−1]": 7.6}, "hole_mass_within_layers_mₑ": 4.1, "hole_density_of_states_mass_mₑ": 4.2, "effective_density_of_valence_states_at_300_K_per_cm3": 2.2e+20, "valence_top_at": "zone-boundary point k = (0, 1, 0)", "distance_to_the_next_valence_band_eV": 0.04}, "ground_state": {"method": "r²SCAN+rVV10", "program": "dft", "energy_above_hull_meV_per_atom": 9, "magnetic_order": "none"}, "run_times": {"this_property": ["r²SCAN+rVV10 single point with band energies, 5 runs (8 atoms, 60 k-points): from 12 s (bands at 320 k-points) to 28 s (bands at 257 k-points) on 16 vCPUs (Intel Xeon), summing to 96 s.", "BoltzTraP2, band interpolation and Boltzmann transport (8 atoms, 6 bands, 607 irreducible k-points): 11 s on 4 vCPUs (AMD EPYC).", "Together these used 26 vCPU-minutes."]}}